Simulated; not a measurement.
{"material": "amorphous Sr₀.₆Sc₀.₄O₁.₂ on 4H-SiC", "family": "amorphous insulators on GaN and silicon carbide", "design": {"channel": "4H-SiC", "host": "Sr", "guest": "Sc", "share": 0.4, "nitrogen": 0}, "what": "one periodic stack of amorphous Sr₀.₆Sc₀.₄O₁.₂ and 4H-SiC(0001), with two interfaces", "formula": "Sc18Sr27C120H24O66Si120", "method": "Quenched from the melt with the learned potential PET-MAD, and partly relaxed in r²SCAN with the channel's inner planes held. The barriers use this stack's line-up, HSE06 edges for the channel, and dielectric-dependent PBE0 edges for the vibrating glass. The channel is two mirrored halves, whose backs are capped with hydrogen and face each other across a gap.", "check_against_measurements": {"summary": "Barriers for holes were compared with 18 photoemission values from three groups, mostly of simple oxides on GaN. A change of insulator within one group's values was 0.63 eV off, against 1.03 eV for predicting no change, but among the metal oxides alone it was hardly better than predicting no change. Barriers for electrons failed the same check (1.6 eV off, no better than no change), and oxynitrides, the interface's own dipole and the other properties are unchecked.", "properties": {"barrier for holes": {"bar": "missed, with an error in a change of 0.63 eV, where 0.5 was allowed and predicting no change gives 1.03", "least_change_taken_as_resolved": "0.65 eV"}}, "failed": {"barrier for electrons": "an error in a change of 1.63 eV, against a bar of 0.50 and 1.60 for predicting no change"}}, "known_limit": "Against 12 measured cases on GaN and SiC, ten of this method's conduction edges were within about 0.8 eV, as often high as low. MgO's was about 3 eV too low, and that of an oxide of Al and Ti 1.5 eV too high. So a change in the barrier for electrons between insulators was no better than predicting none.", "caveats": ["By our own rule, a cell is partly crystallised if its cations' strongest Bragg peak is over half a perfect crystal's. Glassy ones have 0.15 to 0.4 of it, and some lie between.", "The hybrid's gaps of these glasses can miss those of real films by about 2 eV either way. Silica's is 9.9 eV against a measured 8.9 (Afanas'ev and Stesmans, 2000), and MgO's barriers on GaN are 2.3 eV for holes and 0.1 for electrons, against a measured 1.2 and 2.8 (Supardan and colleagues, 2019)."], "quench_ps": 13.8, "partly_crystallised": false, "strongest_bragg_peak_of_the_cations": 0.241, "barriers_ev": {"electrons": 0.322, "holes": 1.48}, "r2scan_gap_at_one_k_point_ev": 1.029, "largest_force_left_ev_angstrom": 0.113, "structure_from_learned_potential": {"lattice_angstrom": [[9.228, 5.328, 0.0], [-9.228, 5.328, 0.0], [0.0, 0.0, 48.042]], "sites_fractional": [["Si", 0.9971, 0.5034, 0.5715], ["Si", 0.1621, 0.8331, 0.571], ["Si", 0.998, 0.0023, 0.5701], ["Si", 0.1681, 0.3417, 0.5725], ["Si", 0.3406, 0.672, 0.5726], ["Si", 0.3283, 0.1635, 0.5703], ["Si", 0.4943, 0.495, 0.5708], ["Si", 0.6684, 0.8373, 0.5696], ["Si", 0.496, 0.0015, 0.5688], ["Si", 0.6674, 0.3348, 0.5703], ["Si", 0.829, 0.6664, 0.5711], ["Si", 0.8349, 0.1699, 0.5703], ["C", 0.1683, 0.6686, 0.5591], ["C", 0.3283, 0.998, 0.557], ["C", 0.1655, 0.1708, 0.5582], ["C", 0.3338, 0.5032, 0.5578], ["C", 0.5016, 0.8373, 0.5571], ["C", 0.4981, 0.3305, 0.5576], ["C", 0.663, 0.6657, 0.5582], ["C", 0.8337, 0.0031, 0.5567], ["C", 0.6662, 0.1681, 0.5575], ["C", 0.8313, 0.5021, 0.5575], ["C", 0.9965, 0.8329, 0.5578], ["C", 0.9998, 0.3374, 0.5582], ["Si", 0.1671, 0.6668, 0.5189], ["Si", 0.332, 0.9993, 0.5178], ["Si", 0.1665, 0.168, 0.5185], ["Si", 0.3331, 0.5005, 0.5185], ["Si", 0.5, 0.8336, 0.5179], ["Si", 0.4995, 0.3328, 0.5181], ["Si", 0.6659, 0.6662, 0.5183], ["Si", 0.8335, 0.0007, 0.5177], ["Si", 0.6668, 0.167, 0.5179], ["Si", 0.8331, 0.5005, 0.5181], ["Si", 0.9993, 0.8329, 0.5182], ["Si", 0.0003, 0.3343, 0.5185], ["C", 0.1667, 0.5, 0.505], ["C", 0.3333, 0.8333, 0.505], ["C", 0.1667, 1.0, 0.505], ["C", 0.3333, 0.3333, 0.505], ["C", 0.5, 0.6667, 0.505], ["C", 0.5, 0.1667, 0.505], ["C", 0.6667, 0.5, 0.505], ["C", 0.8333, 0.8333, 0.505], ["C", 0.6667, 1.0, 0.505], ["C", 0.8333, 0.3333, 0.505], ["C", 0.0, 0.6667, 0.505], ["C", 0.0, 0.1667, 0.505], ["Si", 0.1667, 0.5, 0.4656], ["Si", 0.3333, 0.8333, 0.4656], ["Si", 0.1667, 1.0, 0.4656], ["Si", 0.3333, 0.3333, 0.4656], ["Si", 0.5, 0.6667, 0.4656], ["Si", 0.5, 0.1667, 0.4656], ["Si", 0.6667, 0.5, 0.4656], ["Si", 0.8333, 0.8333, 0.4656], ["Si", 0.6667, 1.0, 0.4656], ["Si", 0.8333, 0.3333, 0.4656], ["Si", 0.0, 0.6667, 0.4656], ["Si", 0.0, 0.1667, 0.4656], ["C", 0.1667, 0.6667, 0.4525], ["C", 0.3333, 0.0, 0.4525], ["C", 0.1667, 0.1667, 0.4525], ["C", 0.3333, 0.5, 0.4525], ["C", 0.5, 0.8333, 0.4525], ["C", 0.5, 0.3333, 0.4525], ["C", 0.6667, 0.6667, 0.4525], ["C", 0.8333, 0.0, 0.4525], ["C", 0.6667, 0.1667, 0.4525], ["C", 0.8333, 0.5, 0.4525], ["C", 0.0, 0.8333, 0.4525], ["C", 0.0, 0.3333, 0.4525], ["Si", 0.1667, 0.6667, 0.4132], ["Si", 0.3333, 0.0, 0.4132], ["Si", 0.1667, 0.1667, 0.4132], ["Si", 0.3333, 0.5, 0.4132], ["Si", 0.5, 0.8333, 0.4132], ["Si", 0.5, 0.3333, 0.4132], ["Si", 0.6667, 0.6667, 0.4132], ["Si", 0.8333, 0.0, 0.4132], ["Si", 0.6667, 0.1667, 0.4132], ["Si", 0.8333, 0.5, 0.4132], ["Si", 0.0, 0.8333, 0.4132], ["Si", 0.0, 0.3333, 0.4132], ["C", 1.0, 0.5, 0.4002], ["C", 0.1667, 0.8333, 0.4002], ["C", 0.0, 0.0, 0.4002], ["C", 0.1667, 0.3333, 0.4002], ["C", 0.3333, 0.6667, 0.4002], ["C", 0.3333, 0.1667, 0.4002], ["C", 0.5, 0.5, 0.4002], ["C", 0.6667, 0.8333, 0.4002], ["C", 0.5, 1.0, 0.4002], ["C", 0.6667, 0.3333, 0.4002], ["C", 0.8333, 0.6667, 0.4002], ["C", 0.8333, 0.1667, 0.4002], ["Si", 1.0, 0.5, 0.3608], ["Si", 0.1667, 0.8333, 0.3608], ["Si", 0.0, 0.0, 0.3608], ["Si", 0.1667, 0.3333, 0.3608], ["Si", 0.3333, 0.6667, 0.3608], ["Si", 0.3333, 0.1667, 0.3608], ["Si", 0.5, 0.5, 0.3608], ["Si", 0.6667, 0.8333, 0.3608], ["Si", 0.5, 1.0, 0.3608], ["Si", 0.6667, 0.3333, 0.3608], ["Si", 0.8333, 0.6667, 0.3608], ["Si", 0.8333, 0.1667, 0.3608], ["C", 0.1667, 0.6667, 0.3477], ["C", 0.3333, 0.0, 0.3477], ["C", 0.1667, 0.1667, 0.3477], ["C", 0.3333, 0.5, 0.3477], ["C", 0.5, 0.8333, 0.3477], ["C", 0.5, 0.3333, 0.3477], ["C", 0.6667, 0.6667, 0.3477], ["C", 0.8333, 0.0, 0.3477], ["C", 0.6667, 0.1667, 0.3477], ["C", 0.8333, 0.5, 0.3477], ["C", 0.0, 0.8333, 0.3477], ["C", 0.0, 0.3333, 0.3477], ["H", 0.1667, 0.6667, 0.3254], ["H", 0.3333, 0.0, 0.3254], ["H", 0.1667, 0.1667, 0.3254], ["H", 0.3333, 0.5, 0.3254], ["H", 0.5, 0.8333, 0.3254], ["H", 0.5, 0.3333, 0.3254], ["H", 0.6667, 0.6667, 0.3254], ["H", 0.8333, 0.0, 0.3254], ["H", 0.6667, 0.1667, 0.3254], ["H", 0.8333, 0.5, 0.3254], ["H", 0.0, 0.8333, 0.3254], ["H", 0.0, 0.3333, 0.3254], ["Si", 0.0005, 0.509, 0.9981], ["Si", 0.1666, 0.8354, 0.0074], ["Si", 0.0038, 0.0022, 0.9984], ["Si", 0.169, 0.333, 0.9984], ["Si", 0.3405, 0.6698, 0.9981], ["Si", 0.3368, 0.1728, 0.9989], ["Si", 0.5018, 0.5014, 0.008], ["Si", 0.6696, 0.8401, 0.9994], ["Si", 0.4996, 0.0009, 0.9993], ["Si", 0.6752, 0.336, 0.9994], ["Si", 0.8291, 0.664, 0.9983], ["Si", 0.8327, 0.1645, 0.9999], ["C", 0.1716, 0.6691, 0.0124], ["C", 0.3344, 0.0042, 0.0128], ["C", 0.1699, 0.1689, 0.0129], ["C", 0.3338, 0.5012, 0.013], ["C", 0.5011, 0.8359, 0.0129], ["C", 0.5052, 0.3354, 0.0131], ["C", 0.6678, 0.6707, 0.013], ["C", 0.8373, 0.001, 0.0133], ["C", 0.6657, 0.166, 0.0132], ["C", 0.8355, 0.5037, 0.0132], ["C", 0.997, 0.8311, 0.0127], ["C", 0.0018, 0.3384, 0.0111], ["Si", 0.1674, 0.6663, 0.0527], ["Si", 0.3339, 0.0012, 0.0529], ["Si", 0.1666, 0.1671, 0.0519], ["Si", 0.3327, 0.5002, 0.0529], ["Si", 0.5006, 0.8343, 0.0521], ["Si", 0.5008, 0.333, 0.053], ["Si", 0.6676, 0.6681, 0.053], ["Si", 0.8342, 0.0008, 0.0521], ["Si", 0.667, 0.1663, 0.0522], ["Si", 0.834, 0.5003, 0.0522], ["Si", 0.9987, 0.8328, 0.0527], ["Si", 0.9997, 0.3338, 0.0513], ["C", 0.1667, 0.5, 0.0654], ["C", 0.3333, 0.8333, 0.0654], ["C", 0.1667, 1.0, 0.0654], ["C", 0.3333, 0.3333, 0.0654], ["C", 0.5, 0.6667, 0.0654], ["C", 0.5, 0.1667, 0.0654], ["C", 0.6667, 0.5, 0.0654], ["C", 0.8333, 0.8333, 0.0654], ["C", 0.6667, 1.0, 0.0654], ["C", 0.8333, 0.3333, 0.0654], ["C", 0.0, 0.6667, 0.0654], ["C", 0.0, 0.1667, 0.0654], ["Si", 0.1667, 0.5, 0.1048], ["Si", 0.3333, 0.8333, 0.1048], ["Si", 0.1667, 1.0, 0.1048], ["Si", 0.3333, 0.3333, 0.1048], ["Si", 0.5, 0.6667, 0.1048], ["Si", 0.5, 0.1667, 0.1048], ["Si", 0.6667, 0.5, 0.1048], ["Si", 0.8333, 0.8333, 0.1048], ["Si", 0.6667, 1.0, 0.1048], ["Si", 0.8333, 0.3333, 0.1048], ["Si", 0.0, 0.6667, 0.1048], ["Si", 0.0, 0.1667, 0.1048], ["C", 0.1667, 0.6667, 0.1179], ["C", 0.3333, 0.0, 0.1179], ["C", 0.1667, 0.1667, 0.1179], ["C", 0.3333, 0.5, 0.1179], ["C", 0.5, 0.8333, 0.1179], ["C", 0.5, 0.3333, 0.1179], ["C", 0.6667, 0.6667, 0.1179], ["C", 0.8333, 0.0, 0.1179], ["C", 0.6667, 0.1667, 0.1179], ["C", 0.8333, 0.5, 0.1179], ["C", 0.0, 0.8333, 0.1179], ["C", 0.0, 0.3333, 0.1179], ["Si", 0.1667, 0.6667, 0.1572], ["Si", 0.3333, 0.0, 0.1572], ["Si", 0.1667, 0.1667, 0.1572], ["Si", 0.3333, 0.5, 0.1572], ["Si", 0.5, 0.8333, 0.1572], ["Si", 0.5, 0.3333, 0.1572], ["Si", 0.6667, 0.6667, 0.1572], ["Si", 0.8333, 0.0, 0.1572], ["Si", 0.6667, 0.1667, 0.1572], ["Si", 0.8333, 0.5, 0.1572], ["Si", 0.0, 0.8333, 0.1572], ["Si", 0.0, 0.3333, 0.1572], ["C", 1.0, 0.5, 0.1702], ["C", 0.1667, 0.8333, 0.1702], ["C", 0.0, 0.0, 0.1702], ["C", 0.1667, 0.3333, 0.1702], ["C", 0.3333, 0.6667, 0.1702], ["C", 0.3333, 0.1667, 0.1702], ["C", 0.5, 0.5, 0.1702], ["C", 0.6667, 0.8333, 0.1702], ["C", 0.5, 1.0, 0.1702], ["C", 0.6667, 0.3333, 0.1702], ["C", 0.8333, 0.6667, 0.1702], ["C", 0.8333, 0.1667, 0.1702], ["Si", 1.0, 0.5, 0.2096], ["Si", 0.1667, 0.8333, 0.2096], ["Si", 0.0, 0.0, 0.2096], ["Si", 0.1667, 0.3333, 0.2096], ["Si", 0.3333, 0.6667, 0.2096], ["Si", 0.3333, 0.1667, 0.2096], ["Si", 0.5, 0.5, 0.2096], ["Si", 0.6667, 0.8333, 0.2096], ["Si", 0.5, 1.0, 0.2096], ["Si", 0.6667, 0.3333, 0.2096], ["Si", 0.8333, 0.6667, 0.2096], ["Si", 0.8333, 0.1667, 0.2096], ["C", 0.1667, 0.6667, 0.2228], ["C", 0.3333, 0.0, 0.2228], ["C", 0.1667, 0.1667, 0.2228], ["C", 0.3333, 0.5, 0.2228], ["C", 0.5, 0.8333, 0.2228], ["C", 0.5, 0.3333, 0.2228], ["C", 0.6667, 0.6667, 0.2228], ["C", 0.8333, 0.0, 0.2228], ["C", 0.6667, 0.1667, 0.2228], ["C", 0.8333, 0.5, 0.2228], ["C", 0.0, 0.8333, 0.2228], ["C", 0.0, 0.3333, 0.2228], ["H", 0.1667, 0.6667, 0.245], ["H", 0.3333, 0.0, 0.245], ["H", 0.1667, 0.1667, 0.245], ["H", 0.3333, 0.5, 0.245], ["H", 0.5, 0.8333, 0.245], ["H", 0.5, 0.3333, 0.245], ["H", 0.6667, 0.6667, 0.245], ["H", 0.8333, 0.0, 0.245], ["H", 0.6667, 0.1667, 0.245], ["H", 0.8333, 0.5, 0.245], ["H", 0.0, 0.8333, 0.245], ["H", 0.0, 0.3333, 0.245], ["O", 0.5187, 0.1808, 0.7228], ["Sr", 0.8252, 0.9629, 0.6916], ["O", 0.8295, 0.163, 0.6047], ["O", 0.0779, 0.104, 0.8522], ["Sr", 0.6256, 0.3917, 0.7572], ["O", 0.4351, 0.1887, 0.7793], ["Sr", 0.5502, 0.6352, 0.9345], ["O", 0.3645, 0.6858, 0.6059], ["O", 0.6564, 0.9985, 0.6621], ["O", 0.5889, 0.6543, 0.8805], ["O", 0.6535, 0.1574, 0.9149], ["Sr", 0.2509, 0.7883, 0.8206], ["O", 0.6166, 0.4382, 0.9221], ["O", 0.6912, 0.0603, 0.8549], ["Sr", 0.2364, 0.7723, 0.9369], ["Sr", 0.666, 0.9044, 0.8074], ["O", 0.8252, 0.6666, 0.606], ["O", 0.4112, 0.672, 0.8314], ["O", 0.8695, 0.513, 0.7151], ["Sc", 0.6563, 0.0023, 0.6221], ["O", 0.4247, 0.1527, 0.6556], ["O", 0.2605, 0.7127, 0.8858], ["O", 0.4115, 0.6546, 0.7382], ["Sc", 0.649, 0.002, 0.9419], ["O", 0.6973, 0.9157, 0.7357], ["O", 0.3286, 0.1503, 0.6045], ["Sc", 0.9891, 0.8443, 0.6288], ["Sc", 0.0883, 0.272, 0.8708], ["Sr", 0.4893, 0.3712, 0.876], ["O", 0.1821, 0.3363, 0.9652], ["Sr", 0.1127, 0.8578, 0.6922], ["O", 0.8972, 0.4346, 0.9058], ["Sc", 0.7563, 0.6082, 0.6948], ["Sr", 0.9923, 0.683, 0.7572], ["O", 0.9138, 0.6789, 0.659], ["Sc", 0.837, 0.5437, 0.9338], ["Sr", 0.4682, 0.9872, 0.8819], ["O", 0.6378, 0.7175, 0.6842], ["Sr", 0.4201, 0.7687, 0.6919], ["Sc", 0.3132, 0.0609, 0.7494], ["O", 0.3422, 0.6628, 0.9649], ["Sr", 0.7059, 0.128, 0.7494], ["O", 0.8066, 0.6559, 0.9653], ["Sr", 0.7725, 0.9242, 0.8812], ["Sr", 0.5691, 0.1687, 0.8175], ["O", 0.3628, 0.1861, 0.9659], ["Sr", 0.767, 0.5525, 0.8271], ["O", 0.4913, 0.0052, 0.6037], ["O", 0.3414, 0.024, 0.8423], ["O", 0.0046, 0.5401, 0.9646], ["Sc", 0.8324, 0.4956, 0.6338], ["O", 0.1699, 0.3575, 0.6061], ["O", 0.9901, 0.9976, 0.604], ["O", 0.1269, 0.9476, 0.7748], ["Sr", 0.9903, 0.3344, 0.9384], ["Sc", 0.3324, 0.9774, 0.6309], ["Sc", 0.6201, 0.704, 0.7388], ["O", 0.8161, 0.4436, 0.7894], ["O", 0.6885, 0.3388, 0.9662], ["Sc", 0.9799, 0.425, 0.6969], ["O", 0.2388, 0.3797, 0.7884], ["O", 0.0165, 0.9955, 0.9658], ["O", 0.686, 0.3396, 0.8569], ["Sr", 0.4072, 0.2913, 0.6953], ["O", 0.1922, 0.5186, 0.6901], ["O", 0.6349, 0.4421, 0.6574], ["Sc", 0.4971, 0.3119, 0.6254], ["O", 0.664, 0.8421, 0.966], ["Sr", 0.1758, 0.5771, 0.6373], ["O", 0.622, 0.6615, 0.7816], ["Sc", 0.3465, 0.7732, 0.7589], ["O", 0.1707, 0.6347, 0.7788], ["O", 0.9966, 0.3871, 0.8566], ["O", 0.2164, 0.1605, 0.7285], ["Sr", 0.2182, 0.4012, 0.7378], ["Sc", 0.397, 0.6292, 0.8723], ["Sr", 0.9703, 0.0241, 0.7535], ["O", 0.4785, 0.9248, 0.7862], ["O", 0.2823, 0.4204, 0.8867], ["Sc", 0.0387, 0.5959, 0.8794], ["O", 0.355, 0.1138, 0.9082], ["Sc", 0.4281, 0.5306, 0.8041], ["O", 0.1553, 0.8423, 0.6059], ["Sr", 0.0017, 0.3767, 0.8024], ["O", 0.2687, 0.8565, 0.7312], ["O", 0.8716, 0.7833, 0.7221], ["Sr", 0.1737, 0.1548, 0.9335], ["Sr", 0.6141, 0.6615, 0.6359], ["O", 0.4871, 0.9983, 0.9652], ["O", 0.6769, 0.8493, 0.6038], ["O", 0.8197, 0.1484, 0.9666], ["Sr", 0.241, 0.1604, 0.8102], ["O", 0.9592, 0.1616, 0.9021], ["O", 0.0152, 0.7006, 0.8479], ["Sr", 0.1378, 0.9399, 0.873], ["O", 0.6717, 0.3389, 0.6051], ["O", 0.4834, 0.413, 0.8257], ["Sc", 0.7898, 0.2648, 0.8774], ["O", 0.029, 0.9824, 0.6602], ["Sr", 0.6505, 0.2092, 0.6798], ["Sc", 0.5296, 0.2301, 0.9357], ["O", 0.9239, 0.2397, 0.7166], ["O", 0.8546, 0.1229, 0.7865], ["O", 0.5626, 0.8562, 0.9121], ["O", 0.8949, 0.3805, 0.6587], ["O", 0.0082, 0.7147, 0.9114], ["O", 0.276, 0.8297, 0.6596], ["Sr", 0.02, 0.1838, 0.6359], ["O", 0.5792, 0.5078, 0.7211], ["O", 0.9834, 0.5109, 0.6052], ["O", 0.4862, 0.4718, 0.6048]]}, "structure_after_r2scan": {"lattice_angstrom": [[9.228, 5.328, 0.0], [-9.228, 5.328, 0.0], [0.0, 0.0, 48.042]], "sites_fractional": [["Si", 0.9965, 0.5017, 0.5709], ["Si", 0.1622, 0.8322, 0.5706], ["Si", 0.9975, 0.0008, 0.5699], ["Si", 0.1674, 0.3393, 0.5722], ["Si", 0.3402, 0.6708, 0.572], ["Si", 0.3284, 0.1626, 0.5703], ["Si", 0.4948, 0.4949, 0.5711], ["Si", 0.6676, 0.8335, 0.5693], ["Si", 0.4962, 0.0, 0.5687], ["Si", 0.6665, 0.3332, 0.57], ["Si", 0.8288, 0.665, 0.5707], ["Si", 0.8337, 0.1672, 0.5702], ["C", 0.1676, 0.6674, 0.5587], ["C", 0.3289, 0.9974, 0.557], ["C", 0.1653, 0.1691, 0.5581], ["C", 0.3336, 0.5016, 0.5578], ["C", 0.5019, 0.8363, 0.5569], ["C", 0.4976, 0.3301, 0.5576], ["C", 0.6627, 0.6637, 0.5578], ["C", 0.8328, 0.0009, 0.5566], ["C", 0.6659, 0.1669, 0.5574], ["C", 0.8307, 0.5005, 0.5572], ["C", 0.9965, 0.832, 0.5575], ["C", 0.9989, 0.3353, 0.558], ["Si", 0.167, 0.6666, 0.5188], ["Si", 0.3322, 0.9991, 0.5178], ["Si", 0.1665, 0.1676, 0.5185], ["Si", 0.3332, 0.5002, 0.5186], ["Si", 0.5002, 0.8335, 0.5179], ["Si", 0.4994, 0.3328, 0.5182], ["Si", 0.6657, 0.6657, 0.5182], ["Si", 0.8333, 0.0003, 0.5178], ["Si", 0.6668, 0.1668, 0.518], ["Si", 0.8328, 0.5001, 0.5181], ["Si", 0.9992, 0.8327, 0.5182], ["Si", 0.0, 0.3337, 0.5185], ["C", 0.1667, 0.5, 0.505], ["C", 0.3333, 0.8333, 0.505], ["C", 0.1667, 1.0, 0.505], ["C", 0.3333, 0.3333, 0.505], ["C", 0.5, 0.6667, 0.505], ["C", 0.5, 0.1667, 0.505], ["C", 0.6667, 0.5, 0.505], ["C", 0.8333, 0.8333, 0.505], ["C", 0.6667, 1.0, 0.505], ["C", 0.8333, 0.3333, 0.505], ["C", 0.0, 0.6667, 0.505], ["C", 0.0, 0.1667, 0.505], ["Si", 0.1667, 0.5, 0.4656], ["Si", 0.3333, 0.8333, 0.4656], ["Si", 0.1667, 1.0, 0.4656], ["Si", 0.3333, 0.3333, 0.4656], ["Si", 0.5, 0.6667, 0.4656], ["Si", 0.5, 0.1667, 0.4656], ["Si", 0.6667, 0.5, 0.4656], ["Si", 0.8333, 0.8333, 0.4656], ["Si", 0.6667, 1.0, 0.4656], ["Si", 0.8333, 0.3333, 0.4656], ["Si", 0.0, 0.6667, 0.4656], ["Si", 0.0, 0.1667, 0.4656], ["C", 0.1667, 0.6667, 0.4525], ["C", 0.3333, 0.0, 0.4525], ["C", 0.1667, 0.1667, 0.4525], ["C", 0.3333, 0.5, 0.4525], ["C", 0.5, 0.8333, 0.4525], ["C", 0.5, 0.3333, 0.4525], ["C", 0.6667, 0.6667, 0.4525], ["C", 0.8333, 0.0, 0.4525], ["C", 0.6667, 0.1667, 0.4525], ["C", 0.8333, 0.5, 0.4525], ["C", 0.0, 0.8333, 0.4525], ["C", 0.0, 0.3333, 0.4525], ["Si", 0.1667, 0.6667, 0.4132], ["Si", 0.3333, 0.0, 0.4132], ["Si", 0.1667, 0.1667, 0.4132], ["Si", 0.3333, 0.5, 0.4132], ["Si", 0.5, 0.8333, 0.4132], ["Si", 0.5, 0.3333, 0.4132], ["Si", 0.6667, 0.6667, 0.4132], ["Si", 0.8333, 0.0, 0.4132], ["Si", 0.6667, 0.1667, 0.4132], ["Si", 0.8333, 0.5, 0.4132], ["Si", 0.0, 0.8333, 0.4132], ["Si", 0.0, 0.3333, 0.4132], ["C", 1.0, 0.5, 0.4002], ["C", 0.1667, 0.8333, 0.4002], ["C", 0.0, 0.0, 0.4002], ["C", 0.1667, 0.3333, 0.4002], ["C", 0.3333, 0.6667, 0.4002], ["C", 0.3333, 0.1667, 0.4002], ["C", 0.5, 0.5, 0.4002], ["C", 0.6667, 0.8333, 0.4002], ["C", 0.5, 1.0, 0.4002], ["C", 0.6667, 0.3333, 0.4002], ["C", 0.8333, 0.6667, 0.4002], ["C", 0.8333, 0.1667, 0.4002], ["Si", 1.0, 0.5, 0.3608], ["Si", 0.1667, 0.8333, 0.3608], ["Si", 0.0, 0.0, 0.3608], ["Si", 0.1667, 0.3333, 0.3608], ["Si", 0.3333, 0.6667, 0.3608], ["Si", 0.3333, 0.1667, 0.3608], ["Si", 0.5, 0.5, 0.3608], ["Si", 0.6667, 0.8333, 0.3608], ["Si", 0.5, 1.0, 0.3608], ["Si", 0.6667, 0.3333, 0.3608], ["Si", 0.8333, 0.6667, 0.3608], ["Si", 0.8333, 0.1667, 0.3608], ["C", 0.1667, 0.6667, 0.3477], ["C", 0.3333, 0.0, 0.3477], ["C", 0.1667, 0.1667, 0.3477], ["C", 0.3333, 0.5, 0.3477], ["C", 0.5, 0.8333, 0.3477], ["C", 0.5, 0.3333, 0.3477], ["C", 0.6667, 0.6667, 0.3477], ["C", 0.8333, 0.0, 0.3477], ["C", 0.6667, 0.1667, 0.3477], ["C", 0.8333, 0.5, 0.3477], ["C", 0.0, 0.8333, 0.3477], ["C", 0.0, 0.3333, 0.3477], ["H", 0.1667, 0.6667, 0.3254], ["H", 0.3333, 0.0, 0.3254], ["H", 0.1667, 0.1667, 0.3254], ["H", 0.3333, 0.5, 0.3254], ["H", 0.5, 0.8333, 0.3254], ["H", 0.5, 0.3333, 0.3254], ["H", 0.6667, 0.6667, 0.3254], ["H", 0.8333, 0.0, 0.3254], ["H", 0.6667, 0.1667, 0.3254], ["H", 0.8333, 0.5, 0.3254], ["H", 0.0, 0.8333, 0.3254], ["H", 0.0, 0.3333, 0.3254], ["Si", 0.999, 0.5034, 0.9978], ["Si", 0.1659, 0.8337, 0.0079], ["Si", 0.0022, 0.9995, 0.9981], ["Si", 0.1712, 0.3312, 0.9982], ["Si", 0.3397, 0.6684, 0.9979], ["Si", 0.3345, 0.1686, 0.9993], ["Si", 0.5014, 0.4992, 0.008], ["Si", 0.6689, 0.8374, 0.9995], ["Si", 0.5022, 0.9996, 0.9989], ["Si", 0.6741, 0.3326, 0.9991], ["Si", 0.8274, 0.6596, 0.9978], ["Si", 0.8343, 0.164, 0.9994], ["C", 0.1698, 0.6668, 0.0121], ["C", 0.3351, 0.0013, 0.0128], ["C", 0.1685, 0.1658, 0.0129], ["C", 0.3341, 0.5002, 0.013], ["C", 0.5007, 0.834, 0.0129], ["C", 0.5042, 0.3328, 0.0129], ["C", 0.6678, 0.6684, 0.0131], ["C", 0.8368, 0.9997, 0.0131], ["C", 0.6672, 0.1648, 0.0131], ["C", 0.8348, 0.5003, 0.0129], ["C", 0.9958, 0.8288, 0.0124], ["C", 0.0033, 0.3362, 0.0111], ["Si", 0.1672, 0.6662, 0.0526], ["Si", 0.334, 0.0006, 0.0529], ["Si", 0.1661, 0.1664, 0.0518], ["Si", 0.333, 0.5001, 0.0528], ["Si", 0.5005, 0.8341, 0.0519], ["Si", 0.5007, 0.3329, 0.0529], ["Si", 0.6673, 0.6674, 0.0529], ["Si", 0.8341, 0.0007, 0.0519], ["Si", 0.6674, 0.166, 0.0519], ["Si", 0.8337, 0.4995, 0.0519], ["Si", 0.9982, 0.8321, 0.0526], ["Si", 0.9998, 0.3332, 0.0511], ["C", 0.1667, 0.5, 0.0654], ["C", 0.3333, 0.8333, 0.0654], ["C", 0.1667, 1.0, 0.0654], ["C", 0.3333, 0.3333, 0.0654], ["C", 0.5, 0.6667, 0.0654], ["C", 0.5, 0.1667, 0.0654], ["C", 0.6667, 0.5, 0.0654], ["C", 0.8333, 0.8333, 0.0654], ["C", 0.6667, 1.0, 0.0654], ["C", 0.8333, 0.3333, 0.0654], ["C", 0.0, 0.6667, 0.0654], ["C", 0.0, 0.1667, 0.0654], ["Si", 0.1667, 0.5, 0.1048], ["Si", 0.3333, 0.8333, 0.1048], ["Si", 0.1667, 1.0, 0.1048], ["Si", 0.3333, 0.3333, 0.1048], ["Si", 0.5, 0.6667, 0.1048], ["Si", 0.5, 0.1667, 0.1048], ["Si", 0.6667, 0.5, 0.1048], ["Si", 0.8333, 0.8333, 0.1048], ["Si", 0.6667, 1.0, 0.1048], ["Si", 0.8333, 0.3333, 0.1048], ["Si", 0.0, 0.6667, 0.1048], ["Si", 0.0, 0.1667, 0.1048], ["C", 0.1667, 0.6667, 0.1179], ["C", 0.3333, 0.0, 0.1179], ["C", 0.1667, 0.1667, 0.1179], ["C", 0.3333, 0.5, 0.1179], ["C", 0.5, 0.8333, 0.1179], ["C", 0.5, 0.3333, 0.1179], ["C", 0.6667, 0.6667, 0.1179], ["C", 0.8333, 0.0, 0.1179], ["C", 0.6667, 0.1667, 0.1179], ["C", 0.8333, 0.5, 0.1179], ["C", 0.0, 0.8333, 0.1179], ["C", 0.0, 0.3333, 0.1179], ["Si", 0.1667, 0.6667, 0.1572], ["Si", 0.3333, 0.0, 0.1572], ["Si", 0.1667, 0.1667, 0.1572], ["Si", 0.3333, 0.5, 0.1572], ["Si", 0.5, 0.8333, 0.1572], ["Si", 0.5, 0.3333, 0.1572], ["Si", 0.6667, 0.6667, 0.1572], ["Si", 0.8333, 0.0, 0.1572], ["Si", 0.6667, 0.1667, 0.1572], ["Si", 0.8333, 0.5, 0.1572], ["Si", 0.0, 0.8333, 0.1572], ["Si", 0.0, 0.3333, 0.1572], ["C", 1.0, 0.5, 0.1702], ["C", 0.1667, 0.8333, 0.1702], ["C", 0.0, 0.0, 0.1702], ["C", 0.1667, 0.3333, 0.1702], ["C", 0.3333, 0.6667, 0.1702], ["C", 0.3333, 0.1667, 0.1702], ["C", 0.5, 0.5, 0.1702], ["C", 0.6667, 0.8333, 0.1702], ["C", 0.5, 1.0, 0.1702], ["C", 0.6667, 0.3333, 0.1702], ["C", 0.8333, 0.6667, 0.1702], ["C", 0.8333, 0.1667, 0.1702], ["Si", 1.0, 0.5, 0.2096], ["Si", 0.1667, 0.8333, 0.2096], ["Si", 0.0, 0.0, 0.2096], ["Si", 0.1667, 0.3333, 0.2096], ["Si", 0.3333, 0.6667, 0.2096], ["Si", 0.3333, 0.1667, 0.2096], ["Si", 0.5, 0.5, 0.2096], ["Si", 0.6667, 0.8333, 0.2096], ["Si", 0.5, 1.0, 0.2096], ["Si", 0.6667, 0.3333, 0.2096], ["Si", 0.8333, 0.6667, 0.2096], ["Si", 0.8333, 0.1667, 0.2096], ["C", 0.1667, 0.6667, 0.2228], ["C", 0.3333, 0.0, 0.2228], ["C", 0.1667, 0.1667, 0.2228], ["C", 0.3333, 0.5, 0.2228], ["C", 0.5, 0.8333, 0.2228], ["C", 0.5, 0.3333, 0.2228], ["C", 0.6667, 0.6667, 0.2228], ["C", 0.8333, 0.0, 0.2228], ["C", 0.6667, 0.1667, 0.2228], ["C", 0.8333, 0.5, 0.2228], ["C", 0.0, 0.8333, 0.2228], ["C", 0.0, 0.3333, 0.2228], ["H", 0.1667, 0.6667, 0.245], ["H", 0.3333, 0.0, 0.245], ["H", 0.1667, 0.1667, 0.245], ["H", 0.3333, 0.5, 0.245], ["H", 0.5, 0.8333, 0.245], ["H", 0.5, 0.3333, 0.245], ["H", 0.6667, 0.6667, 0.245], ["H", 0.8333, 0.0, 0.245], ["H", 0.6667, 0.1667, 0.245], ["H", 0.8333, 0.5, 0.245], ["H", 0.0, 0.8333, 0.245], ["H", 0.0, 0.3333, 0.245], ["O", 0.5205, 0.1685, 0.7242], ["Sr", 0.8236, 0.9542, 0.6933], ["O", 0.8256, 0.1555, 0.6046], ["O", 0.0289, 0.0383, 0.8527], ["Sr", 0.5866, 0.3769, 0.7658], ["O", 0.4279, 0.1431, 0.7818], ["Sr", 0.5365, 0.6236, 0.9358], ["O", 0.3644, 0.6867, 0.6051], ["O", 0.6548, 0.9794, 0.6616], ["O", 0.5368, 0.6039, 0.882], ["O", 0.6292, 0.1293, 0.9141], ["Sr", 0.2369, 0.7513, 0.8192], ["O", 0.595, 0.4055, 0.9222], ["O", 0.6701, 0.0264, 0.8562], ["Sr", 0.2048, 0.7528, 0.9383], ["Sr", 0.6864, 0.8821, 0.7968], ["O", 0.8252, 0.664, 0.6054], ["O", 0.3394, 0.5937, 0.8337], ["O", 0.9262, 0.5475, 0.71], ["Sc", 0.654, 0.9917, 0.6216], ["O", 0.4284, 0.1479, 0.6558], ["O", 0.2336, 0.6552, 0.8917], ["O", 0.4067, 0.6293, 0.7352], ["Sc", 0.664, 0.9973, 0.941], ["O", 0.7021, 0.899, 0.742], ["O", 0.3301, 0.1495, 0.6045], ["Sc", 0.9883, 0.8412, 0.628], ["Sc", 0.0472, 0.212, 0.871], ["Sr", 0.4796, 0.3396, 0.8766], ["O", 0.1913, 0.3343, 0.9651], ["Sr", 0.1116, 0.842, 0.6919], ["O", 0.8746, 0.4004, 0.9074], ["Sc", 0.7749, 0.6029, 0.6952], ["Sr", 0.9854, 0.6542, 0.7565], ["O", 0.9078, 0.6757, 0.6576], ["Sc", 0.8109, 0.5084, 0.9345], ["Sr", 0.4476, 0.9376, 0.8847], ["O", 0.6314, 0.7048, 0.6889], ["Sr", 0.4077, 0.7487, 0.6907], ["Sc", 0.3204, 0.0415, 0.7486], ["O", 0.3368, 0.6605, 0.9647], ["Sr", 0.7191, 0.138, 0.7499], ["O", 0.8004, 0.6433, 0.9648], ["Sr", 0.7467, 0.8783, 0.8787], ["Sr", 0.5544, 0.1132, 0.8204], ["O", 0.3553, 0.1746, 0.9663], ["Sr", 0.7605, 0.5098, 0.8277], ["O", 0.4925, 0.003, 0.6037], ["O", 0.3223, 0.9798, 0.8439], ["O", 0.0009, 0.5264, 0.9641], ["Sc", 0.8303, 0.4915, 0.6328], ["O", 0.168, 0.3528, 0.6057], ["O", 0.9903, 0.996, 0.6038], ["O", 0.1262, 0.9198, 0.774], ["Sr", 0.0062, 0.3312, 0.9369], ["Sc", 0.3323, 0.9736, 0.6306], ["Sc", 0.6167, 0.6838, 0.7355], ["O", 0.8113, 0.4183, 0.7863], ["O", 0.6833, 0.3298, 0.9658], ["Sc", 0.9879, 0.4164, 0.6934], ["O", 0.2371, 0.3436, 0.788], ["O", 0.0122, 0.9895, 0.9654], ["O", 0.6741, 0.3044, 0.857], ["Sr", 0.4217, 0.2909, 0.6968], ["O", 0.1955, 0.4904, 0.6857], ["O", 0.6348, 0.4393, 0.6576], ["Sc", 0.496, 0.31, 0.626], ["O", 0.6636, 0.8361, 0.9663], ["Sr", 0.1768, 0.5665, 0.6351], ["O", 0.5966, 0.6238, 0.7806], ["Sc", 0.3496, 0.7495, 0.758], ["O", 0.1678, 0.5987, 0.7749], ["O", 0.9821, 0.3503, 0.8581], ["O", 0.227, 0.1533, 0.7298], ["Sr", 0.2056, 0.3859, 0.7398], ["Sc", 0.339, 0.5545, 0.8739], ["Sr", 0.9843, 0.0082, 0.7529], ["O", 0.4691, 0.8798, 0.789], ["O", 0.2404, 0.3426, 0.8885], ["Sc", 0.0166, 0.5544, 0.8808], ["O", 0.3281, 0.058, 0.9114], ["Sc", 0.4117, 0.4998, 0.806], ["O", 0.1558, 0.8417, 0.6054], ["Sr", 0.0084, 0.3605, 0.804], ["O", 0.2856, 0.8442, 0.73], ["O", 0.8824, 0.782, 0.7209], ["Sr", 0.1749, 0.1441, 0.933], ["Sr", 0.6209, 0.6598, 0.6381], ["O", 0.4984, 0.0023, 0.9648], ["O", 0.675, 0.8393, 0.6037], ["O", 0.8286, 0.1538, 0.9659], ["Sr", 0.2321, 0.1205, 0.8111], ["O", 0.91, 0.1254, 0.9022], ["O", 0.0059, 0.6587, 0.8473], ["Sr", 0.115, 0.8947, 0.874], ["O", 0.6686, 0.3363, 0.6049], ["O", 0.4788, 0.3841, 0.8252], ["Sc", 0.7691, 0.2232, 0.8797], ["O", 0.0238, 0.9746, 0.6603], ["Sr", 0.652, 0.191, 0.6799], ["Sc", 0.513, 0.1946, 0.9373], ["O", 0.8972, 0.2218, 0.712], ["O", 0.8765, 0.1212, 0.7841], ["O", 0.5766, 0.8444, 0.9133], ["O", 0.8897, 0.3722, 0.6571], ["O", 0.9831, 0.6815, 0.9099], ["O", 0.2726, 0.8198, 0.6585], ["Sr", 0.0191, 0.1793, 0.6362], ["O", 0.6127, 0.4945, 0.723], ["O", 0.9827, 0.5094, 0.6046], ["O", 0.4918, 0.4758, 0.6052]]}, "definitions": "The barrier for holes is the channel's valence edge less the insulator's, and that for electrons is the insulator's conduction edge less the channel's. By our own rule, the glass's valence edge passes over one filled level for every 20 anions, which in oxides usually puts it 0.2 to 0.7 eV under the highest, and with nitrogen can put it further. Its conduction edge passes over up to as many empty levels that are spread over fewer than ten atoms.", "run_times": ["r²SCAN and HSE06 on the channel's crystal (8 atoms): 8 s on 16 vCPUs (Intel Xeon).", "melt, quench and vibrations of the glass with PET-MAD, 6 runs (99 atoms): 781 to 2,694 s each on 4 vCPUs (AMD EPYC, Intel Xeon).", "r²SCAN relaxation of the glass in the DFT code, 6 runs (99 atoms): 149 to 707 s each on 16 vCPUs (AMD EPYC, Intel Xeon).", "levels of the glass in the DFT code, once with HSE06 and twice with dielectric-dependent PBE0, 6 runs (99 atoms): 249 to 1,090 s each on 16 vCPUs (AMD EPYC, Intel Xeon).", "melt and quench of the insulator on the channel with PET-MAD, 10 runs (279 atoms): 1,026 to 2,203 s each on 16 vCPUs (AMD EPYC).", "r²SCAN relaxation of the stack in the DFT code, 10 runs (375 atoms): 272 to 489 s each on 16 vCPUs (AMD EPYC, Intel Xeon)."]}